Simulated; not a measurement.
{"series": "A free film of monoclinic (P2₁/c) Hf0.5Zr0.5O2 with (001) faces, 6 layers of cations thick, at its crystal's own lattice, with both faces ended alike", "what_changes": "the ending", "about": "These values are gathered from the members' own records, and the series may have further members that aren't given here. A pair of members is compared in the methods that have both. The methods disagree on it if two put it in opposite orders, each by more than any stated margin, and it's otherwise too close to tell if one is within that margin. Signs are counted likewise. A percentage is null where the mean size is within the margin. Agreement between methods doesn't show that they're right.", "quantities": [{"quantity": "the film's gap, in eV", "methods_and_checks": [{"for": ["bare"], "about": "Single points, in VASP unless another code is named, on r²SCAN+rVV10 structures that the learned potential PET-MAD searched, at 0 K with static nuclei. One-shot HSE06 is HSE06's energy and levels on r²SCAN+rVV10's orbitals, without self-consistency. The crystals' ionisation energies in HSE06, one-shot or self-consistent, against 9 from photoemission on oxides and GaN: 7% off on average (our mark is 10%), and 3 are too large in size; the changes between them are 71% off (mark 50%), and 24 of 27 go the right way. This missed our marks. A search with twice the effort, from another seed, found a lower form, by over 0.02 J/m², in 0 of 40 bare films that keep their phase. The largest gain was 0.00 J/m², or 0% of their mean surface energy. The records give the forms so found, but a film with no such start may have missed as much. One-shot gaps are wider than self-consistent ones by 10% in TiO2, 32% in CeO2, and within 5% of them in our other compounds that had both."}, {"for": ["1 × (H2O taken up) on each face", "2 × (H2O taken up) on each face", "3 × (H2O taken up) on each face", "4 × (H2O taken up) on each face", "1 × (HF taken up) on each face", "2 × (HF taken up) on each face", "1 × (HCl taken up) on each face", "2 × (HCl taken up) on each face", "1 × (NH3 taken up) on each face", "2 × (NH3 taken up) on each face", "1 × (O replaced by NH) on each face", "2 × (O replaced by NH) on each face"], "about": "Single points, in VASP unless another code is named, on r²SCAN+rVV10 structures that the learned potential PET-MAD searched, at 0 K with static nuclei. One-shot HSE06 is HSE06's energy and levels on r²SCAN+rVV10's orbitals, without self-consistency. The crystals' ionisation energies in HSE06, one-shot or self-consistent, against 9 from photoemission on oxides and GaN: 7% off on average (our mark is 10%), and 3 are too large in size; the changes between them are 71% off (mark 50%), and 24 of 27 go the right way. This missed our marks. A search with twice the effort, from another seed, found a lower form, by over 0.02 J/m², in 3 of 34 films with an ending or moved ions that keep their phase. The largest gain was 0.09 J/m², or 8% of their mean surface energy. The records give the forms so found, but a film with no such start may have missed as much. With hydrogen on the faces, the levels depend on which of several nearly tied arrangements is lowest. In 33 of our first 94 watered films with several forms, those within 0.1 eV of each other differed by over 0.5 eV in the vacuum's step, and by up to 1.9 eV, or 30% of an ionisation energy. One-shot gaps are wider than self-consistent ones by 10% in TiO2, 32% in CeO2, and within 5% of them in our other compounds that had both."}, {"for": ["1 × (O replaced by 2 F) on each face", "2 × (O replaced by 2 F) on each face", "1 × (O replaced by 2 Cl) on each face", "1 × (3 O replaced by 2 N) on each face", "1 × (O added as a peroxide) on each face", "2 × (O added as a peroxide) on each face"], "about": "Single points, in VASP unless another code is named, on r²SCAN+rVV10 structures that the learned potential PET-MAD searched, at 0 K with static nuclei. One-shot HSE06 is HSE06's energy and levels on r²SCAN+rVV10's orbitals, without self-consistency. The crystals' ionisation energies in HSE06, one-shot or self-consistent, against 9 from photoemission on oxides and GaN: 7% off on average (our mark is 10%), and 3 are too large in size; the changes between them are 71% off (mark 50%), and 24 of 27 go the right way. This missed our marks. A search with twice the effort, from another seed, found a lower form, by over 0.02 J/m², in 3 of 34 films with an ending or moved ions that keep their phase. The largest gain was 0.09 J/m², or 8% of their mean surface energy. The records give the forms so found, but a film with no such start may have missed as much. One-shot gaps are wider than self-consistent ones by 10% in TiO2, 32% in CeO2, and within 5% of them in our other compounds that had both."}], "members": [{"member": "bare", "r²SCAN+rVV10": 3.87, "one-shot HSE06": 5.08, "HSE06": 4.96}, {"member": "1 × (H2O taken up) on each face", "r²SCAN+rVV10": 4.38, "one-shot HSE06": 5.61, "HSE06": 5.51}, {"member": "2 × (H2O taken up) on each face", "r²SCAN+rVV10": 4.36, "one-shot HSE06": 5.56, "HSE06": 5.47}, {"member": "3 × (H2O taken up) on each face", "note": "Some of its molecules are on no cation, and its levels depend on how those are turned, so they aren't compared."}, {"member": "4 × (H2O taken up) on each face", "note": "Some of its molecules are on no cation, and its levels depend on how those are turned, so they aren't compared."}, {"member": "1 × (HF taken up) on each face", "r²SCAN+rVV10": 4.44, "one-shot HSE06": 5.65, "HSE06": 5.55}, {"member": "2 × (HF taken up) on each face", "r²SCAN+rVV10": 4.62, "one-shot HSE06": 5.84, "HSE06": 5.75}, {"member": "1 × (HCl taken up) on each face", "r²SCAN+rVV10": 3.96, "one-shot HSE06": 5.13, "HSE06": 4.99}, {"member": "2 × (HCl taken up) on each face", "r²SCAN+rVV10": 3.49, "one-shot HSE06": 4.6, "HSE06": 4.45}, {"member": "1 × (NH3 taken up) on each face", "r²SCAN+rVV10": 3.81, "one-shot HSE06": 4.97, "HSE06": 4.89}, {"member": "2 × (NH3 taken up) on each face", "note": "The first empty level of the film lies so near the vacuum's that it may be a state of the vacuum.", "r²SCAN+rVV10": 3.66, "one-shot HSE06": 4.28, "HSE06": 4.19}, {"member": "1 × (O replaced by 2 F) on each face", "r²SCAN+rVV10": 4.21, "one-shot HSE06": 5.43, "HSE06": 5.31}, {"member": "2 × (O replaced by 2 F) on each face", "r²SCAN+rVV10": 4.42, "one-shot HSE06": 5.63, "HSE06": 5.53}, {"member": "1 × (O replaced by 2 Cl) on each face", "r²SCAN+rVV10": 3.89, "one-shot HSE06": 4.99, "HSE06": 4.84}, {"member": "1 × (O replaced by NH) on each face", "r²SCAN+rVV10": 3.03, "one-shot HSE06": 4.02, "HSE06": 3.93}, {"member": "2 × (O replaced by NH) on each face", "r²SCAN+rVV10": 3.52, "one-shot HSE06": 4.48, "HSE06": 4.4}, {"member": "1 × (3 O replaced by 2 N) on each face", "r²SCAN+rVV10": 3.38, "one-shot HSE06": 4.47, "HSE06": 4.39}, {"member": "1 × (O added as a peroxide) on each face", "r²SCAN+rVV10": 3.61, "one-shot HSE06": 5.07, "HSE06": 4.96}, {"member": "2 × (O added as a peroxide) on each face", "r²SCAN+rVV10": 3.24, "one-shot HSE06": 4.59, "HSE06": 4.43}], "agreement": {"margin": 0.05, "all methods": {"on_each_member's_sign": {"agree": 17, "disagree": 0}, "on_each_pair's_order": {"agree": 115, "disagree": 8, "too_close_to_tell": 13}}, "one-shot HSE06 against r²SCAN+rVV10": {"on_each_member's_sign": {"agree": 17, "disagree": 0}, "on_each_pair's_order": {"agree": 116, "disagree": 8, "too_close_to_tell": 12}, "mean_difference": 1.15, "mean_absolute_difference_as_percent_of_the_mean_size": 29.6, "mean_absolute_difference_in_changes_between_members_as_percent_of_their_mean_size": 33.1}, "HSE06 against r²SCAN+rVV10": {"on_each_member's_sign": {"agree": 17, "disagree": 0}, "on_each_pair's_order": {"agree": 115, "disagree": 6, "too_close_to_tell": 15}, "mean_difference": 1.04, "mean_absolute_difference_as_percent_of_the_mean_size": 26.8, "mean_absolute_difference_in_changes_between_members_as_percent_of_their_mean_size": 32.1}}}, {"quantity": "the crystal's ionisation energy through the film's faces, as their mean, in eV", "methods_and_checks": [{"for": ["bare"], "about": "Single points, in VASP unless another code is named, on r²SCAN+rVV10 structures that the learned potential PET-MAD searched, at 0 K with static nuclei. One-shot HSE06 is HSE06's energy and levels on r²SCAN+rVV10's orbitals, without self-consistency. The crystals' ionisation energies in HSE06, one-shot or self-consistent, against 9 from photoemission on oxides and GaN: 7% off on average (our mark is 10%), and 3 are too large in size; the changes between them are 71% off (mark 50%), and 24 of 27 go the right way. This missed our marks. A search with twice the effort, from another seed, found a lower form, by over 0.02 J/m², in 0 of 40 bare films that keep their phase. The largest gain was 0.00 J/m², or 0% of their mean surface energy. The records give the forms so found, but a film with no such start may have missed as much. One-shot gaps are wider than self-consistent ones by 10% in TiO2, 32% in CeO2, and within 5% of them in our other compounds that had both."}, {"for": ["1 × (H2O taken up) on each face", "2 × (H2O taken up) on each face", "3 × (H2O taken up) on each face", "4 × (H2O taken up) on each face", "1 × (HF taken up) on each face", "2 × (HF taken up) on each face", "1 × (HCl taken up) on each face", "2 × (HCl taken up) on each face", "1 × (NH3 taken up) on each face", "2 × (NH3 taken up) on each face", "1 × (O replaced by NH) on each face", "2 × (O replaced by NH) on each face"], "about": "Single points, in VASP unless another code is named, on r²SCAN+rVV10 structures that the learned potential PET-MAD searched, at 0 K with static nuclei. One-shot HSE06 is HSE06's energy and levels on r²SCAN+rVV10's orbitals, without self-consistency. The crystals' ionisation energies in HSE06, one-shot or self-consistent, against 9 from photoemission on oxides and GaN: 7% off on average (our mark is 10%), and 3 are too large in size; the changes between them are 71% off (mark 50%), and 24 of 27 go the right way. This missed our marks. A search with twice the effort, from another seed, found a lower form, by over 0.02 J/m², in 3 of 34 films with an ending or moved ions that keep their phase. The largest gain was 0.09 J/m², or 8% of their mean surface energy. The records give the forms so found, but a film with no such start may have missed as much. With hydrogen on the faces, the levels depend on which of several nearly tied arrangements is lowest. In 33 of our first 94 watered films with several forms, those within 0.1 eV of each other differed by over 0.5 eV in the vacuum's step, and by up to 1.9 eV, or 30% of an ionisation energy. One-shot gaps are wider than self-consistent ones by 10% in TiO2, 32% in CeO2, and within 5% of them in our other compounds that had both."}, {"for": ["1 × (O replaced by 2 F) on each face", "2 × (O replaced by 2 F) on each face", "1 × (O replaced by 2 Cl) on each face", "1 × (3 O replaced by 2 N) on each face", "1 × (O added as a peroxide) on each face", "2 × (O added as a peroxide) on each face"], "about": "Single points, in VASP unless another code is named, on r²SCAN+rVV10 structures that the learned potential PET-MAD searched, at 0 K with static nuclei. One-shot HSE06 is HSE06's energy and levels on r²SCAN+rVV10's orbitals, without self-consistency. The crystals' ionisation energies in HSE06, one-shot or self-consistent, against 9 from photoemission on oxides and GaN: 7% off on average (our mark is 10%), and 3 are too large in size; the changes between them are 71% off (mark 50%), and 24 of 27 go the right way. This missed our marks. A search with twice the effort, from another seed, found a lower form, by over 0.02 J/m², in 3 of 34 films with an ending or moved ions that keep their phase. The largest gain was 0.09 J/m², or 8% of their mean surface energy. The records give the forms so found, but a film with no such start may have missed as much. One-shot gaps are wider than self-consistent ones by 10% in TiO2, 32% in CeO2, and within 5% of them in our other compounds that had both."}], "members": [{"member": "bare", "r²SCAN+rVV10": 7.68, "one-shot HSE06": 8.41, "HSE06": 8.38}, {"member": "1 × (H2O taken up) on each face", "r²SCAN+rVV10": 7.08, "one-shot HSE06": 7.81, "HSE06": 7.81}, {"member": "2 × (H2O taken up) on each face", "r²SCAN+rVV10": 6.33, "one-shot HSE06": 7.07, "HSE06": 7.03}, {"member": "3 × (H2O taken up) on each face", "note": "Some of its molecules are on no cation, and its levels depend on how those are turned, so they aren't compared."}, {"member": "4 × (H2O taken up) on each face", "note": "Some of its molecules are on no cation, and its levels depend on how those are turned, so they aren't compared."}, {"member": "1 × (HF taken up) on each face", "r²SCAN+rVV10": 7.83, "one-shot HSE06": 8.56, "HSE06": 8.57}, {"member": "2 × (HF taken up) on each face", "r²SCAN+rVV10": 7.47, "one-shot HSE06": 8.2, "HSE06": 8.24}, {"member": "1 × (HCl taken up) on each face", "r²SCAN+rVV10": 7.79, "one-shot HSE06": 8.53, "HSE06": 8.52}, {"member": "2 × (HCl taken up) on each face", "r²SCAN+rVV10": 8.97, "one-shot HSE06": 9.7, "HSE06": 9.71}, {"member": "1 × (NH3 taken up) on each face", "r²SCAN+rVV10": 6.51, "one-shot HSE06": 7.24, "HSE06": 7.21}, {"member": "2 × (NH3 taken up) on each face", "note": "The first empty level of the film lies so near the vacuum's that it may be a state of the vacuum.", "r²SCAN+rVV10": 4.6, "one-shot HSE06": 5.34, "HSE06": 5.26}, {"member": "1 × (O replaced by 2 F) on each face", "r²SCAN+rVV10": 7.68, "one-shot HSE06": 8.42, "HSE06": 8.43}, {"member": "2 × (O replaced by 2 F) on each face", "r²SCAN+rVV10": 9.42, "one-shot HSE06": 10.16, "HSE06": 10.27}, {"member": "1 × (O replaced by 2 Cl) on each face", "r²SCAN+rVV10": 8.39, "one-shot HSE06": 9.13, "HSE06": 9.11}, {"member": "1 × (O replaced by NH) on each face", "r²SCAN+rVV10": 6.68, "one-shot HSE06": 7.42, "HSE06": 7.38}, {"member": "2 × (O replaced by NH) on each face", "r²SCAN+rVV10": 6.01, "one-shot HSE06": 6.75, "HSE06": 6.65}, {"member": "1 × (3 O replaced by 2 N) on each face", "r²SCAN+rVV10": 7.99, "one-shot HSE06": 8.72, "HSE06": 8.7}, {"member": "1 × (O added as a peroxide) on each face", "r²SCAN+rVV10": 7.71, "one-shot HSE06": 8.44, "HSE06": 8.44}, {"member": "2 × (O added as a peroxide) on each face", "r²SCAN+rVV10": 8.83, "one-shot HSE06": 9.56, "HSE06": 9.64}], "agreement": {"margin": 0.05, "all methods": {"on_each_member's_sign": {"agree": 17, "disagree": 0}, "on_each_pair's_order": {"agree": 132, "disagree": 0, "too_close_to_tell": 4}}, "one-shot HSE06 against r²SCAN+rVV10": {"on_each_member's_sign": {"agree": 17, "disagree": 0}, "on_each_pair's_order": {"agree": 132, "disagree": 0, "too_close_to_tell": 4}, "mean_difference": 0.735, "mean_absolute_difference_as_percent_of_the_mean_size": 9.8, "mean_absolute_difference_in_changes_between_members_as_percent_of_their_mean_size": 0.4}, "HSE06 against r²SCAN+rVV10": {"on_each_member's_sign": {"agree": 17, "disagree": 0}, "on_each_pair's_order": {"agree": 132, "disagree": 0, "too_close_to_tell": 4}, "mean_difference": 0.728, "mean_absolute_difference_as_percent_of_the_mean_size": 9.8, "mean_absolute_difference_in_changes_between_members_as_percent_of_their_mean_size": 4.1}}}, {"quantity": "the mean surface stress, in N/m", "methods_and_checks": [{"for": ["bare"], "about": "Single points, in VASP unless another code is named, on r²SCAN+rVV10 structures that the learned potential PET-MAD searched, at 0 K with static nuclei. One-shot HSE06 is HSE06's energy and levels on r²SCAN+rVV10's orbitals, without self-consistency. It hasn't been checked against measurements. A search with twice the effort, from another seed, found a lower form, by over 0.02 J/m², in 0 of 40 bare films that keep their phase. The largest gain was 0.00 J/m², or 0% of their mean surface energy. The records give the forms so found, but a film with no such start may have missed as much."}, {"for": ["1 × (H2O taken up) on each face", "2 × (H2O taken up) on each face", "3 × (H2O taken up) on each face", "4 × (H2O taken up) on each face", "1 × (HF taken up) on each face", "2 × (HF taken up) on each face", "1 × (HCl taken up) on each face", "2 × (HCl taken up) on each face", "1 × (NH3 taken up) on each face", "2 × (NH3 taken up) on each face", "1 × (O replaced by 2 F) on each face", "2 × (O replaced by 2 F) on each face", "1 × (O replaced by 2 Cl) on each face", "1 × (O replaced by NH) on each face", "2 × (O replaced by NH) on each face", "1 × (3 O replaced by 2 N) on each face", "1 × (O added as a peroxide) on each face", "2 × (O added as a peroxide) on each face"], "about": "Single points, in VASP unless another code is named, on r²SCAN+rVV10 structures that the learned potential PET-MAD searched, at 0 K with static nuclei. One-shot HSE06 is HSE06's energy and levels on r²SCAN+rVV10's orbitals, without self-consistency. It hasn't been checked against measurements. A search with twice the effort, from another seed, found a lower form, by over 0.02 J/m², in 3 of 34 films with an ending or moved ions that keep their phase. The largest gain was 0.09 J/m², or 8% of their mean surface energy. The records give the forms so found, but a film with no such start may have missed as much."}], "members": [{"member": "bare", "r²SCAN+rVV10": 3.59}, {"member": "1 × (H2O taken up) on each face", "r²SCAN+rVV10": 0.9}, {"member": "2 × (H2O taken up) on each face", "r²SCAN+rVV10": 0.68}, {"member": "3 × (H2O taken up) on each face", "note": "Some of its molecules are on no cation, and its levels depend on how those are turned, so they aren't compared.", "r²SCAN+rVV10": -1.66}, {"member": "4 × (H2O taken up) on each face", "note": "Some of its molecules are on no cation, and its levels depend on how those are turned, so they aren't compared.", "r²SCAN+rVV10": -0.09}, {"member": "1 × (HF taken up) on each face", "r²SCAN+rVV10": 1.38}, {"member": "2 × (HF taken up) on each face", "r²SCAN+rVV10": 0.62}, {"member": "1 × (HCl taken up) on each face", "r²SCAN+rVV10": -0.31}, {"member": "2 × (HCl taken up) on each face", "r²SCAN+rVV10": -2.88}, {"member": "1 × (NH3 taken up) on each face", "r²SCAN+rVV10": 0.24}, {"member": "2 × (NH3 taken up) on each face", "note": "The first empty level of the film lies so near the vacuum's that it may be a state of the vacuum.", "r²SCAN+rVV10": -0.92}, {"member": "1 × (O replaced by 2 F) on each face", "r²SCAN+rVV10": 0.85}, {"member": "2 × (O replaced by 2 F) on each face", "r²SCAN+rVV10": -0.6}, {"member": "1 × (O replaced by 2 Cl) on each face"}, {"member": "1 × (O replaced by NH) on each face", "r²SCAN+rVV10": 3.1}, {"member": "2 × (O replaced by NH) on each face", "r²SCAN+rVV10": -0.11}, {"member": "1 × (3 O replaced by 2 N) on each face", "r²SCAN+rVV10": 2.44}, {"member": "1 × (O added as a peroxide) on each face", "r²SCAN+rVV10": 3.03}, {"member": "2 × (O added as a peroxide) on each face", "r²SCAN+rVV10": 0.83}]}, {"quantity": "the mean surface energy of its two faces, against free H2O at 0 K, in J/m²", "methods_and_checks": ["Single points, in VASP unless another code is named, on r²SCAN+rVV10 structures that the learned potential PET-MAD searched, at 0 K with static nuclei. One-shot HSE06 is HSE06's energy and levels on r²SCAN+rVV10's orbitals, without self-consistency. r²SCAN+rVV10's adsorption energies of water, with no vibrations, against 10 heats measured on oxides' powders: 39% off on average (our mark is 25%), and 10 are too large in size; the changes between them are 59% off (mark 50%), and 26 of 33 go the right way. This missed our marks. r²SCAN+rVV10's adsorption energies of water and ammonia, with no vibrations, against 6 from thermal desorption off single faces of TiO2 and MgO: 24% off on average (our mark is 25%), and 5 are too large in size; the changes between them are 40% off (mark 50%), and 6 of 6 go the right way. This met our marks. r²SCAN+rVV10's surface energies with water, against 7 measured on powders: 62% off on average (our mark is 25%), and 0 are too large in size; the changes between them are 92% off (mark 50%), and 13 of 17 go the right way. This missed our marks. A search with twice the effort, from another seed, found a lower form, by over 0.02 J/m², in 3 of 34 films with an ending or moved ions that keep their phase. The largest gain was 0.09 J/m², or 8% of their mean surface energy. The records give the forms so found, but a film with no such start may have missed as much."], "members": [{"member": "1 × (H2O taken up) on each face", "r²SCAN+rVV10": 0.583, "r²SCAN": 0.438, "PBEsol": 0.399, "LDA": 0.371, "one-shot HSE06": 0.431, "HSE06": 0.427}, {"member": "2 × (H2O taken up) on each face", "r²SCAN+rVV10": -0.046, "r²SCAN": -0.09, "PBEsol": -0.14, "LDA": -0.398, "one-shot HSE06": 0.03, "HSE06": 0.024}, {"member": "3 × (H2O taken up) on each face", "note": "Some of its molecules are on no cation, and its levels depend on how those are turned, so they aren't compared.", "r²SCAN+rVV10": -0.529, "r²SCAN": -0.476, "PBEsol": -0.556, "LDA": -1.088, "one-shot HSE06": -0.243, "HSE06": -0.252}, {"member": "4 × (H2O taken up) on each face", "note": "Some of its molecules are on no cation, and its levels depend on how those are turned, so they aren't compared.", "r²SCAN+rVV10": -1.042, "r²SCAN": -0.947, "PBEsol": -1.071, "LDA": -1.742, "one-shot HSE06": -0.668, "HSE06": -0.681}], "agreement": {"margin": 0.02, "all methods": {"on_each_member's_sign": {"agree": 3, "disagree": 1}, "on_each_pair's_order": {"agree": 6, "disagree": 0}}, "r²SCAN against r²SCAN+rVV10": {"on_each_member's_sign": {"agree": 4, "disagree": 0}, "on_each_pair's_order": {"agree": 6, "disagree": 0}, "mean_difference": -0.0102, "mean_absolute_difference_as_percent_of_the_mean_size": 15.3, "mean_absolute_difference_in_changes_between_members_as_percent_of_their_mean_size": 15.2}, "PBEsol against r²SCAN+rVV10": {"on_each_member's_sign": {"agree": 4, "disagree": 0}, "on_each_pair's_order": {"agree": 6, "disagree": 0}, "mean_difference": -0.0835, "mean_absolute_difference_as_percent_of_the_mean_size": 15.2, "mean_absolute_difference_in_changes_between_members_as_percent_of_their_mean_size": 10.0}, "LDA against r²SCAN+rVV10": {"on_each_member's_sign": {"agree": 4, "disagree": 0}, "on_each_pair's_order": {"agree": 6, "disagree": 0}, "mean_difference": -0.456, "mean_absolute_difference_as_percent_of_the_mean_size": 82.9, "mean_absolute_difference_in_changes_between_members_as_percent_of_their_mean_size": 31.2}, "one-shot HSE06 against r²SCAN+rVV10": {"on_each_member's_sign": {"agree": 3, "disagree": 1}, "on_each_pair's_order": {"agree": 6, "disagree": 0}, "mean_difference": 0.146, "mean_absolute_difference_as_percent_of_the_mean_size": 40.4, "mean_absolute_difference_in_changes_between_members_as_percent_of_their_mean_size": 33.4}, "HSE06 against r²SCAN+rVV10": {"on_each_member's_sign": {"agree": 3, "disagree": 1}, "on_each_pair's_order": {"agree": 6, "disagree": 0}, "mean_difference": 0.138, "mean_absolute_difference_as_percent_of_the_mean_size": 39.3, "mean_absolute_difference_in_changes_between_members_as_percent_of_their_mean_size": 32.8}}}, {"quantity": "the film's energy over the compound's usual crystal, against free H2O at 0 K, in meV per cation", "methods_and_checks": ["Single points, in VASP unless another code is named, on r²SCAN+rVV10 structures that the learned potential PET-MAD searched, at 0 K with static nuclei. One-shot HSE06 is HSE06's energy and levels on r²SCAN+rVV10's orbitals, without self-consistency. r²SCAN+rVV10's adsorption energies of water, with no vibrations, against 10 heats measured on oxides' powders: 39% off on average (our mark is 25%), and 10 are too large in size; the changes between them are 59% off (mark 50%), and 26 of 33 go the right way. This missed our marks. r²SCAN+rVV10's adsorption energies of water and ammonia, with no vibrations, against 6 from thermal desorption off single faces of TiO2 and MgO: 24% off on average (our mark is 25%), and 5 are too large in size; the changes between them are 40% off (mark 50%), and 6 of 6 go the right way. This met our marks. r²SCAN+rVV10's surface energies with water, against 7 measured on powders: 62% off on average (our mark is 25%), and 0 are too large in size; the changes between them are 92% off (mark 50%), and 13 of 17 go the right way. This missed our marks. A search with twice the effort, from another seed, found a lower form, by over 0.02 J/m², in 3 of 34 films with an ending or moved ions that keep their phase. The largest gain was 0.09 J/m², or 8% of their mean surface energy. The records give the forms so found, but a film with no such start may have missed as much."], "members": [{"member": "1 × (H2O taken up) on each face", "r²SCAN+rVV10": 161.8, "r²SCAN": 121.6, "PBEsol": 110.6, "LDA": 103.0, "one-shot HSE06": 119.4, "HSE06": 118.3}, {"member": "2 × (H2O taken up) on each face", "r²SCAN+rVV10": -12.2, "r²SCAN": -24.7, "PBEsol": -38.7, "LDA": -109.8, "one-shot HSE06": 8.4, "HSE06": 6.9}, {"member": "3 × (H2O taken up) on each face", "note": "Some of its molecules are on no cation, and its levels depend on how those are turned, so they aren't compared.", "r²SCAN+rVV10": -146.1, "r²SCAN": -131.4, "PBEsol": -153.9, "LDA": -300.8, "one-shot HSE06": -67.3, "HSE06": -69.5}, {"member": "4 × (H2O taken up) on each face", "note": "Some of its molecules are on no cation, and its levels depend on how those are turned, so they aren't compared.", "r²SCAN+rVV10": -287.8, "r²SCAN": -261.8, "PBEsol": -296.4, "LDA": -481.8, "one-shot HSE06": -184.7, "HSE06": -188.3}], "agreement": {"margin": 3.0, "all methods": {"on_each_member's_sign": {"agree": 3, "disagree": 1}, "on_each_pair's_order": {"agree": 6, "disagree": 0}}, "r²SCAN against r²SCAN+rVV10": {"on_each_member's_sign": {"agree": 4, "disagree": 0}, "on_each_pair's_order": {"agree": 6, "disagree": 0}, "mean_difference": -3.0, "mean_absolute_difference_as_percent_of_the_mean_size": 15.4, "mean_absolute_difference_in_changes_between_members_as_percent_of_their_mean_size": 15.2}, "PBEsol against r²SCAN+rVV10": {"on_each_member's_sign": {"agree": 4, "disagree": 0}, "on_each_pair's_order": {"agree": 6, "disagree": 0}, "mean_difference": -23.5, "mean_absolute_difference_as_percent_of_the_mean_size": 15.5, "mean_absolute_difference_in_changes_between_members_as_percent_of_their_mean_size": 10.0}, "LDA against r²SCAN+rVV10": {"on_each_member's_sign": {"agree": 4, "disagree": 0}, "on_each_pair's_order": {"agree": 6, "disagree": 0}, "mean_difference": -126.0, "mean_absolute_difference_as_percent_of_the_mean_size": 83.1, "mean_absolute_difference_in_changes_between_members_as_percent_of_their_mean_size": 31.2}, "one-shot HSE06 against r²SCAN+rVV10": {"on_each_member's_sign": {"agree": 3, "disagree": 1}, "on_each_pair's_order": {"agree": 6, "disagree": 0}, "mean_difference": 40.0, "mean_absolute_difference_as_percent_of_the_mean_size": 40.3, "mean_absolute_difference_in_changes_between_members_as_percent_of_their_mean_size": 33.4}, "HSE06 against r²SCAN+rVV10": {"on_each_member's_sign": {"agree": 3, "disagree": 1}, "on_each_pair's_order": {"agree": 6, "disagree": 0}, "mean_difference": 37.9, "mean_absolute_difference_as_percent_of_the_mean_size": 39.3, "mean_absolute_difference_in_changes_between_members_as_percent_of_their_mean_size": 32.8}}}, {"quantity": "the energy of the change from the bare film, against free H2O at 0 K, in eV for each (H2O taken up)", "methods_and_checks": ["Single points, in VASP unless another code is named, on r²SCAN+rVV10 structures that the learned potential PET-MAD searched, at 0 K with static nuclei. One-shot HSE06 is HSE06's energy and levels on r²SCAN+rVV10's orbitals, without self-consistency. r²SCAN+rVV10's adsorption energies of water, with no vibrations, against 10 heats measured on oxides' powders: 39% off on average (our mark is 25%), and 10 are too large in size; the changes between them are 59% off (mark 50%), and 26 of 33 go the right way. This missed our marks. r²SCAN+rVV10's adsorption energies of water and ammonia, with no vibrations, against 6 from thermal desorption off single faces of TiO2 and MgO: 24% off on average (our mark is 25%), and 5 are too large in size; the changes between them are 40% off (mark 50%), and 6 of 6 go the right way. This met our marks. r²SCAN+rVV10's surface energies with water, against 7 measured on powders: 62% off on average (our mark is 25%), and 0 are too large in size; the changes between them are 92% off (mark 50%), and 13 of 17 go the right way. This missed our marks. A search with twice the effort, from another seed, found a lower form, by over 0.02 J/m², in 3 of 34 films with an ending or moved ions that keep their phase. The largest gain was 0.09 J/m², or 8% of their mean surface energy. The records give the forms so found, but a film with no such start may have missed as much."], "members": [{"member": "1 × (H2O taken up) on each face", "r²SCAN+rVV10": -2.227, "r²SCAN": -2.045, "PBEsol": -2.026, "LDA": -2.548, "one-shot HSE06": -1.847, "HSE06": -1.849}, {"member": "2 × (H2O taken up) on each face", "r²SCAN+rVV10": -1.635, "r²SCAN": -1.461, "PBEsol": -1.461, "LDA": -1.912, "one-shot HSE06": -1.256, "HSE06": -1.259}, {"member": "3 × (H2O taken up) on each face", "note": "Some of its molecules are on no cation, and its levels depend on how those are turned, so they aren't compared.", "r²SCAN+rVV10": -1.358, "r²SCAN": -1.188, "PBEsol": -1.204, "LDA": -1.657, "one-shot HSE06": -0.989, "HSE06": -0.992}, {"member": "4 × (H2O taken up) on each face", "note": "Some of its molecules are on no cation, and its levels depend on how those are turned, so they aren't compared.", "r²SCAN+rVV10": -1.231, "r²SCAN": -1.086, "PBEsol": -1.117, "LDA": -1.514, "one-shot HSE06": -0.918, "HSE06": -0.922}], "agreement": {"margin": 0.03, "all methods": {"on_each_member's_sign": {"agree": 4, "disagree": 0}, "on_each_pair's_order": {"agree": 6, "disagree": 0}}, "r²SCAN against r²SCAN+rVV10": {"on_each_member's_sign": {"agree": 4, "disagree": 0}, "on_each_pair's_order": {"agree": 6, "disagree": 0}, "mean_difference": 0.168, "mean_absolute_difference_as_percent_of_the_mean_size": 10.4, "mean_absolute_difference_in_changes_between_members_as_percent_of_their_mean_size": 3.5}, "PBEsol against r²SCAN+rVV10": {"on_each_member's_sign": {"agree": 4, "disagree": 0}, "on_each_pair's_order": {"agree": 6, "disagree": 0}, "mean_difference": 0.161, "mean_absolute_difference_as_percent_of_the_mean_size": 10.0, "mean_absolute_difference_in_changes_between_members_as_percent_of_their_mean_size": 8.6}, "LDA against r²SCAN+rVV10": {"on_each_member's_sign": {"agree": 4, "disagree": 0}, "on_each_pair's_order": {"agree": 6, "disagree": 0}, "mean_difference": -0.295, "mean_absolute_difference_as_percent_of_the_mean_size": 18.3, "mean_absolute_difference_in_changes_between_members_as_percent_of_their_mean_size": 4.5}, "one-shot HSE06 against r²SCAN+rVV10": {"on_each_member's_sign": {"agree": 4, "disagree": 0}, "on_each_pair's_order": {"agree": 6, "disagree": 0}, "mean_difference": 0.36, "mean_absolute_difference_as_percent_of_the_mean_size": 22.3, "mean_absolute_difference_in_changes_between_members_as_percent_of_their_mean_size": 6.5}, "HSE06 against r²SCAN+rVV10": {"on_each_member's_sign": {"agree": 4, "disagree": 0}, "on_each_pair's_order": {"agree": 6, "disagree": 0}, "mean_difference": 0.357, "mean_absolute_difference_as_percent_of_the_mean_size": 22.2, "mean_absolute_difference_in_changes_between_members_as_percent_of_their_mean_size": 6.6}}}, {"quantity": "the mean surface energy of its two faces, against free HF at 0 K, in J/m²", "methods_and_checks": ["Single points, in VASP unless another code is named, on r²SCAN+rVV10 structures that the learned potential PET-MAD searched, at 0 K with static nuclei. One-shot HSE06 is HSE06's energy and levels on r²SCAN+rVV10's orbitals, without self-consistency. It hasn't been checked against measurements. A search with twice the effort, from another seed, found a lower form, by over 0.02 J/m², in 3 of 34 films with an ending or moved ions that keep their phase. The largest gain was 0.09 J/m², or 8% of their mean surface energy. The records give the forms so found, but a film with no such start may have missed as much."], "members": [{"member": "1 × (HF taken up) on each face", "r²SCAN+rVV10": 0.305, "r²SCAN": 0.137, "PBEsol": 0.152, "LDA": 0.157, "one-shot HSE06": 0.141, "HSE06": 0.138}, {"member": "2 × (HF taken up) on each face", "r²SCAN+rVV10": -0.698, "r²SCAN": -0.794, "PBEsol": -0.679, "LDA": -0.885, "one-shot HSE06": -0.676, "HSE06": -0.681}], "agreement": {"margin": 0.02, "all methods": {"on_each_member's_sign": {"agree": 2, "disagree": 0}, "on_each_pair's_order": {"agree": 1, "disagree": 0}}, "r²SCAN against r²SCAN+rVV10": {"on_each_member's_sign": {"agree": 2, "disagree": 0}, "on_each_pair's_order": {"agree": 1, "disagree": 0}, "mean_difference": -0.132, "mean_absolute_difference_as_percent_of_the_mean_size": 26.3, "mean_absolute_difference_in_changes_between_members_as_percent_of_their_mean_size": 7.2}, "PBEsol against r²SCAN+rVV10": {"on_each_member's_sign": {"agree": 2, "disagree": 0}, "on_each_pair's_order": {"agree": 1, "disagree": 0}, "mean_difference": -0.067, "mean_absolute_difference_as_percent_of_the_mean_size": 17.1, "mean_absolute_difference_in_changes_between_members_as_percent_of_their_mean_size": 17.1}, "LDA against r²SCAN+rVV10": {"on_each_member's_sign": {"agree": 2, "disagree": 0}, "on_each_pair's_order": {"agree": 1, "disagree": 0}, "mean_difference": -0.168, "mean_absolute_difference_as_percent_of_the_mean_size": 33.4, "mean_absolute_difference_in_changes_between_members_as_percent_of_their_mean_size": 3.9}, "one-shot HSE06 against r²SCAN+rVV10": {"on_each_member's_sign": {"agree": 2, "disagree": 0}, "on_each_pair's_order": {"agree": 1, "disagree": 0}, "mean_difference": -0.071, "mean_absolute_difference_as_percent_of_the_mean_size": 18.5, "mean_absolute_difference_in_changes_between_members_as_percent_of_their_mean_size": 18.5}, "HSE06 against r²SCAN+rVV10": {"on_each_member's_sign": {"agree": 2, "disagree": 0}, "on_each_pair's_order": {"agree": 1, "disagree": 0}, "mean_difference": -0.075, "mean_absolute_difference_as_percent_of_the_mean_size": 18.3, "mean_absolute_difference_in_changes_between_members_as_percent_of_their_mean_size": 18.3}}}, {"quantity": "the film's energy over the compound's usual crystal, against free HF at 0 K, in meV per cation", "methods_and_checks": ["Single points, in VASP unless another code is named, on r²SCAN+rVV10 structures that the learned potential PET-MAD searched, at 0 K with static nuclei. One-shot HSE06 is HSE06's energy and levels on r²SCAN+rVV10's orbitals, without self-consistency. It hasn't been checked against measurements. A search with twice the effort, from another seed, found a lower form, by over 0.02 J/m², in 3 of 34 films with an ending or moved ions that keep their phase. The largest gain was 0.09 J/m², or 8% of their mean surface energy. The records give the forms so found, but a film with no such start may have missed as much."], "members": [{"member": "1 × (HF taken up) on each face", "r²SCAN+rVV10": 84.9, "r²SCAN": 38.4, "PBEsol": 42.2, "LDA": 43.8, "one-shot HSE06": 39.1, "HSE06": 38.2}, {"member": "2 × (HF taken up) on each face", "r²SCAN+rVV10": -192.8, "r²SCAN": -219.5, "PBEsol": -187.7, "LDA": -244.8, "one-shot HSE06": -187.0, "HSE06": -188.5}], "agreement": {"margin": 3.0, "all methods": {"on_each_member's_sign": {"agree": 2, "disagree": 0}, "on_each_pair's_order": {"agree": 1, "disagree": 0}}, "r²SCAN against r²SCAN+rVV10": {"on_each_member's_sign": {"agree": 2, "disagree": 0}, "on_each_pair's_order": {"agree": 1, "disagree": 0}, "mean_difference": -36.6, "mean_absolute_difference_as_percent_of_the_mean_size": 26.4, "mean_absolute_difference_in_changes_between_members_as_percent_of_their_mean_size": 7.1}, "PBEsol against r²SCAN+rVV10": {"on_each_member's_sign": {"agree": 2, "disagree": 0}, "on_each_pair's_order": {"agree": 1, "disagree": 0}, "mean_difference": -18.8, "mean_absolute_difference_as_percent_of_the_mean_size": 17.2, "mean_absolute_difference_in_changes_between_members_as_percent_of_their_mean_size": 17.2}, "LDA against r²SCAN+rVV10": {"on_each_member's_sign": {"agree": 2, "disagree": 0}, "on_each_pair's_order": {"agree": 1, "disagree": 0}, "mean_difference": -46.6, "mean_absolute_difference_as_percent_of_the_mean_size": 33.5, "mean_absolute_difference_in_changes_between_members_as_percent_of_their_mean_size": 3.9}, "one-shot HSE06 against r²SCAN+rVV10": {"on_each_member's_sign": {"agree": 2, "disagree": 0}, "on_each_pair's_order": {"agree": 1, "disagree": 0}, "mean_difference": -20.0, "mean_absolute_difference_as_percent_of_the_mean_size": 18.6, "mean_absolute_difference_in_changes_between_members_as_percent_of_their_mean_size": 18.6}, "HSE06 against r²SCAN+rVV10": {"on_each_member's_sign": {"agree": 2, "disagree": 0}, "on_each_pair's_order": {"agree": 1, "disagree": 0}, "mean_difference": -21.2, "mean_absolute_difference_as_percent_of_the_mean_size": 18.4, "mean_absolute_difference_in_changes_between_members_as_percent_of_their_mean_size": 18.4}}}, {"quantity": "the energy of the change from the bare film, against free HF at 0 K, in eV for each (HF taken up)", "methods_and_checks": ["Single points, in VASP unless another code is named, on r²SCAN+rVV10 structures that the learned potential PET-MAD searched, at 0 K with static nuclei. One-shot HSE06 is HSE06's energy and levels on r²SCAN+rVV10's orbitals, without self-consistency. It hasn't been checked against measurements. A search with twice the effort, from another seed, found a lower form, by over 0.02 J/m², in 3 of 34 films with an ending or moved ions that keep their phase. The largest gain was 0.09 J/m², or 8% of their mean surface energy. The records give the forms so found, but a film with no such start may have missed as much."], "members": [{"member": "1 × (HF taken up) on each face", "r²SCAN+rVV10": -2.688, "r²SCAN": -2.544, "PBEsol": -2.436, "LDA": -2.903, "one-shot HSE06": -2.328, "HSE06": -2.329}, {"member": "2 × (HF taken up) on each face", "r²SCAN+rVV10": -2.177, "r²SCAN": -2.046, "PBEsol": -1.908, "LDA": -2.317, "one-shot HSE06": -1.843, "HSE06": -1.845}], "agreement": {"margin": 0.03, "all methods": {"on_each_member's_sign": {"agree": 2, "disagree": 0}, "on_each_pair's_order": {"agree": 1, "disagree": 0}}, "r²SCAN against r²SCAN+rVV10": {"on_each_member's_sign": {"agree": 2, "disagree": 0}, "on_each_pair's_order": {"agree": 1, "disagree": 0}, "mean_difference": 0.138, "mean_absolute_difference_as_percent_of_the_mean_size": 5.7, "mean_absolute_difference_in_changes_between_members_as_percent_of_their_mean_size": 2.5}, "PBEsol against r²SCAN+rVV10": {"on_each_member's_sign": {"agree": 2, "disagree": 0}, "on_each_pair's_order": {"agree": 1, "disagree": 0}, "mean_difference": 0.261, "mean_absolute_difference_as_percent_of_the_mean_size": 10.7, "mean_absolute_difference_in_changes_between_members_as_percent_of_their_mean_size": 3.3}, "LDA against r²SCAN+rVV10": {"on_each_member's_sign": {"agree": 2, "disagree": 0}, "on_each_pair's_order": {"agree": 1, "disagree": 0}, "mean_difference": -0.177, "mean_absolute_difference_as_percent_of_the_mean_size": 7.3, "mean_absolute_difference_in_changes_between_members_as_percent_of_their_mean_size": 14.7}, "one-shot HSE06 against r²SCAN+rVV10": {"on_each_member's_sign": {"agree": 2, "disagree": 0}, "on_each_pair's_order": {"agree": 1, "disagree": 0}, "mean_difference": 0.347, "mean_absolute_difference_as_percent_of_the_mean_size": 14.3, "mean_absolute_difference_in_changes_between_members_as_percent_of_their_mean_size": 5.1}, "HSE06 against r²SCAN+rVV10": {"on_each_member's_sign": {"agree": 2, "disagree": 0}, "on_each_pair's_order": {"agree": 1, "disagree": 0}, "mean_difference": 0.346, "mean_absolute_difference_as_percent_of_the_mean_size": 14.2, "mean_absolute_difference_in_changes_between_members_as_percent_of_their_mean_size": 5.3}}}, {"quantity": "the mean surface energy of its two faces, against free HCl at 0 K, in J/m²", "methods_and_checks": ["Single points, in VASP unless another code is named, on r²SCAN+rVV10 structures that the learned potential PET-MAD searched, at 0 K with static nuclei. One-shot HSE06 is HSE06's energy and levels on r²SCAN+rVV10's orbitals, without self-consistency. It hasn't been checked against measurements. A search with twice the effort, from another seed, found a lower form, by over 0.02 J/m², in 3 of 34 films with an ending or moved ions that keep their phase. The largest gain was 0.09 J/m², or 8% of their mean surface energy. The records give the forms so found, but a film with no such start may have missed as much."], "members": [{"member": "1 × (HCl taken up) on each face", "r²SCAN+rVV10": 0.595, "r²SCAN": 0.474, "PBEsol": 0.462, "LDA": 0.489, "one-shot HSE06": 0.425, "HSE06": 0.424}, {"member": "2 × (HCl taken up) on each face", "r²SCAN+rVV10": -0.115, "r²SCAN": -0.105, "PBEsol": -0.145, "LDA": -0.406, "one-shot HSE06": -0.054, "HSE06": -0.06}], "agreement": {"margin": 0.02, "all methods": {"on_each_member's_sign": {"agree": 2, "disagree": 0}, "on_each_pair's_order": {"agree": 1, "disagree": 0}}, "r²SCAN against r²SCAN+rVV10": {"on_each_member's_sign": {"agree": 2, "disagree": 0}, "on_each_pair's_order": {"agree": 1, "disagree": 0}, "mean_difference": -0.0555, "mean_absolute_difference_as_percent_of_the_mean_size": 18.5, "mean_absolute_difference_in_changes_between_members_as_percent_of_their_mean_size": 18.5}, "PBEsol against r²SCAN+rVV10": {"on_each_member's_sign": {"agree": 2, "disagree": 0}, "on_each_pair's_order": {"agree": 1, "disagree": 0}, "mean_difference": -0.0815, "mean_absolute_difference_as_percent_of_the_mean_size": 23.0, "mean_absolute_difference_in_changes_between_members_as_percent_of_their_mean_size": 14.5}, "LDA against r²SCAN+rVV10": {"on_each_member's_sign": {"agree": 2, "disagree": 0}, "on_each_pair's_order": {"agree": 1, "disagree": 0}, "mean_difference": -0.199, "mean_absolute_difference_as_percent_of_the_mean_size": 55.9, "mean_absolute_difference_in_changes_between_members_as_percent_of_their_mean_size": 26.1}, "one-shot HSE06 against r²SCAN+rVV10": {"on_each_member's_sign": {"agree": 2, "disagree": 0}, "on_each_pair's_order": {"agree": 1, "disagree": 0}, "mean_difference": -0.0545, "mean_absolute_difference_as_percent_of_the_mean_size": 32.5, "mean_absolute_difference_in_changes_between_members_as_percent_of_their_mean_size": 32.5}, "HSE06 against r²SCAN+rVV10": {"on_each_member's_sign": {"agree": 2, "disagree": 0}, "on_each_pair's_order": {"agree": 1, "disagree": 0}, "mean_difference": -0.058, "mean_absolute_difference_as_percent_of_the_mean_size": 31.8, "mean_absolute_difference_in_changes_between_members_as_percent_of_their_mean_size": 31.8}}}, {"quantity": "the film's energy over the compound's usual crystal, against free HCl at 0 K, in meV per cation", "methods_and_checks": ["Single points, in VASP unless another code is named, on r²SCAN+rVV10 structures that the learned potential PET-MAD searched, at 0 K with static nuclei. One-shot HSE06 is HSE06's energy and levels on r²SCAN+rVV10's orbitals, without self-consistency. It hasn't been checked against measurements. A search with twice the effort, from another seed, found a lower form, by over 0.02 J/m², in 3 of 34 films with an ending or moved ions that keep their phase. The largest gain was 0.09 J/m², or 8% of their mean surface energy. The records give the forms so found, but a film with no such start may have missed as much."], "members": [{"member": "1 × (HCl taken up) on each face", "r²SCAN+rVV10": 165.0, "r²SCAN": 131.6, "PBEsol": 127.9, "LDA": 135.6, "one-shot HSE06": 117.8, "HSE06": 117.5}, {"member": "2 × (HCl taken up) on each face", "r²SCAN+rVV10": -31.3, "r²SCAN": -28.8, "PBEsol": -40.1, "LDA": -112.1, "one-shot HSE06": -14.9, "HSE06": -16.6}], "agreement": {"margin": 3.0, "all methods": {"on_each_member's_sign": {"agree": 2, "disagree": 0}, "on_each_pair's_order": {"agree": 1, "disagree": 0}}, "r²SCAN against r²SCAN+rVV10": {"on_each_member's_sign": {"agree": 2, "disagree": 0}, "on_each_pair's_order": {"agree": 1, "disagree": 0}, "mean_difference": -15.5, "mean_absolute_difference_as_percent_of_the_mean_size": 18.3, "mean_absolute_difference_in_changes_between_members_as_percent_of_their_mean_size": 18.3}, "PBEsol against r²SCAN+rVV10": {"on_each_member's_sign": {"agree": 2, "disagree": 0}, "on_each_pair's_order": {"agree": 1, "disagree": 0}, "mean_difference": -22.9, "mean_absolute_difference_as_percent_of_the_mean_size": 23.4, "mean_absolute_difference_in_changes_between_members_as_percent_of_their_mean_size": 14.4}, "LDA against r²SCAN+rVV10": {"on_each_member's_sign": {"agree": 2, "disagree": 0}, "on_each_pair's_order": {"agree": 1, "disagree": 0}, "mean_difference": -55.1, "mean_absolute_difference_as_percent_of_the_mean_size": 56.1, "mean_absolute_difference_in_changes_between_members_as_percent_of_their_mean_size": 26.2}, "one-shot HSE06 against r²SCAN+rVV10": {"on_each_member's_sign": {"agree": 2, "disagree": 0}, "on_each_pair's_order": {"agree": 1, "disagree": 0}, "mean_difference": -15.4, "mean_absolute_difference_as_percent_of_the_mean_size": 32.4, "mean_absolute_difference_in_changes_between_members_as_percent_of_their_mean_size": 32.4}, "HSE06 against r²SCAN+rVV10": {"on_each_member's_sign": {"agree": 2, "disagree": 0}, "on_each_pair's_order": {"agree": 1, "disagree": 0}, "mean_difference": -16.4, "mean_absolute_difference_as_percent_of_the_mean_size": 31.7, "mean_absolute_difference_in_changes_between_members_as_percent_of_their_mean_size": 31.7}}}, {"quantity": "the energy of the change from the bare film, against free HCl at 0 K, in eV for each (HCl taken up)", "methods_and_checks": ["Single points, in VASP unless another code is named, on r²SCAN+rVV10 structures that the learned potential PET-MAD searched, at 0 K with static nuclei. One-shot HSE06 is HSE06's energy and levels on r²SCAN+rVV10's orbitals, without self-consistency. It hasn't been checked against measurements. A search with twice the effort, from another seed, found a lower form, by over 0.02 J/m², in 3 of 34 films with an ending or moved ions that keep their phase. The largest gain was 0.09 J/m², or 8% of their mean surface energy. The records give the forms so found, but a film with no such start may have missed as much."], "members": [{"member": "1 × (HCl taken up) on each face", "r²SCAN+rVV10": -2.208, "r²SCAN": -1.985, "PBEsol": -1.922, "LDA": -2.353, "one-shot HSE06": -1.856, "HSE06": -1.854}, {"member": "2 × (HCl taken up) on each face", "r²SCAN+rVV10": -1.693, "r²SCAN": -1.474, "PBEsol": -1.465, "LDA": -1.919, "one-shot HSE06": -1.326, "HSE06": -1.329}], "agreement": {"margin": 0.03, "all methods": {"on_each_member's_sign": {"agree": 2, "disagree": 0}, "on_each_pair's_order": {"agree": 1, "disagree": 0}}, "r²SCAN against r²SCAN+rVV10": {"on_each_member's_sign": {"agree": 2, "disagree": 0}, "on_each_pair's_order": {"agree": 1, "disagree": 0}, "mean_difference": 0.221, "mean_absolute_difference_as_percent_of_the_mean_size": 11.3, "mean_absolute_difference_in_changes_between_members_as_percent_of_their_mean_size": 0.8}, "PBEsol against r²SCAN+rVV10": {"on_each_member's_sign": {"agree": 2, "disagree": 0}, "on_each_pair's_order": {"agree": 1, "disagree": 0}, "mean_difference": 0.257, "mean_absolute_difference_as_percent_of_the_mean_size": 13.2, "mean_absolute_difference_in_changes_between_members_as_percent_of_their_mean_size": 11.3}, "LDA against r²SCAN+rVV10": {"on_each_member's_sign": {"agree": 2, "disagree": 0}, "on_each_pair's_order": {"agree": 1, "disagree": 0}, "mean_difference": -0.185, "mean_absolute_difference_as_percent_of_the_mean_size": 9.5, "mean_absolute_difference_in_changes_between_members_as_percent_of_their_mean_size": 15.7}, "one-shot HSE06 against r²SCAN+rVV10": {"on_each_member's_sign": {"agree": 2, "disagree": 0}, "on_each_pair's_order": {"agree": 1, "disagree": 0}, "mean_difference": 0.36, "mean_absolute_difference_as_percent_of_the_mean_size": 18.4, "mean_absolute_difference_in_changes_between_members_as_percent_of_their_mean_size": 2.9}, "HSE06 against r²SCAN+rVV10": {"on_each_member's_sign": {"agree": 2, "disagree": 0}, "on_each_pair's_order": {"agree": 1, "disagree": 0}, "mean_difference": 0.359, "mean_absolute_difference_as_percent_of_the_mean_size": 18.4, "mean_absolute_difference_in_changes_between_members_as_percent_of_their_mean_size": 1.9}}}, {"quantity": "the mean surface energy of its two faces, against free NH3 at 0 K, in J/m²", "methods_and_checks": ["Single points, in VASP unless another code is named, on r²SCAN+rVV10 structures that the learned potential PET-MAD searched, at 0 K with static nuclei. One-shot HSE06 is HSE06's energy and levels on r²SCAN+rVV10's orbitals, without self-consistency. r²SCAN+rVV10's adsorption energies of water, with no vibrations, against 10 heats measured on oxides' powders: 39% off on average (our mark is 25%), and 10 are too large in size; the changes between them are 59% off (mark 50%), and 26 of 33 go the right way. This missed our marks. r²SCAN+rVV10's adsorption energies of water and ammonia, with no vibrations, against 6 from thermal desorption off single faces of TiO2 and MgO: 24% off on average (our mark is 25%), and 5 are too large in size; the changes between them are 40% off (mark 50%), and 6 of 6 go the right way. This met our marks. r²SCAN+rVV10's surface energies with water, against 7 measured on powders: 62% off on average (our mark is 25%), and 0 are too large in size; the changes between them are 92% off (mark 50%), and 13 of 17 go the right way. This missed our marks. A search with twice the effort, from another seed, found a lower form, by over 0.02 J/m², in 3 of 34 films with an ending or moved ions that keep their phase. The largest gain was 0.09 J/m², or 8% of their mean surface energy. The records give the forms so found, but a film with no such start may have missed as much."], "members": [{"member": "1 × (NH3 taken up) on each face", "r²SCAN+rVV10": 0.958, "r²SCAN": 0.837, "PBEsol": 0.728, "LDA": 0.685, "one-shot HSE06": 0.805, "HSE06": 0.801}, {"member": "2 × (NH3 taken up) on each face", "note": "The first empty level of the film lies so near the vacuum's that it may be a state of the vacuum.", "r²SCAN+rVV10": 0.434, "r²SCAN": 0.425, "PBEsol": 0.308, "LDA": 0.039, "one-shot HSE06": 0.504, "HSE06": 0.498}], "agreement": {"margin": 0.02, "all methods": {"on_each_member's_sign": {"agree": 2, "disagree": 0}, "on_each_pair's_order": {"agree": 1, "disagree": 0}}, "r²SCAN against r²SCAN+rVV10": {"on_each_member's_sign": {"agree": 2, "disagree": 0}, "on_each_pair's_order": {"agree": 1, "disagree": 0}, "mean_difference": -0.065, "mean_absolute_difference_as_percent_of_the_mean_size": 9.3, "mean_absolute_difference_in_changes_between_members_as_percent_of_their_mean_size": 21.4}, "PBEsol against r²SCAN+rVV10": {"on_each_member's_sign": {"agree": 2, "disagree": 0}, "on_each_pair's_order": {"agree": 1, "disagree": 0}, "mean_difference": -0.178, "mean_absolute_difference_as_percent_of_the_mean_size": 25.6, "mean_absolute_difference_in_changes_between_members_as_percent_of_their_mean_size": 19.8}, "LDA against r²SCAN+rVV10": {"on_each_member's_sign": {"agree": 2, "disagree": 0}, "on_each_pair's_order": {"agree": 1, "disagree": 0}, "mean_difference": -0.334, "mean_absolute_difference_as_percent_of_the_mean_size": 48.0, "mean_absolute_difference_in_changes_between_members_as_percent_of_their_mean_size": 23.3}, "one-shot HSE06 against r²SCAN+rVV10": {"on_each_member's_sign": {"agree": 2, "disagree": 0}, "on_each_pair's_order": {"agree": 1, "disagree": 0}, "mean_difference": -0.0415, "mean_absolute_difference_as_percent_of_the_mean_size": 16.0, "mean_absolute_difference_in_changes_between_members_as_percent_of_their_mean_size": 42.6}, "HSE06 against r²SCAN+rVV10": {"on_each_member's_sign": {"agree": 2, "disagree": 0}, "on_each_pair's_order": {"agree": 1, "disagree": 0}, "mean_difference": -0.0465, "mean_absolute_difference_as_percent_of_the_mean_size": 15.9, "mean_absolute_difference_in_changes_between_members_as_percent_of_their_mean_size": 42.2}}}, {"quantity": "the film's energy over the compound's usual crystal, against free NH3 at 0 K, in meV per cation", "methods_and_checks": ["Single points, in VASP unless another code is named, on r²SCAN+rVV10 structures that the learned potential PET-MAD searched, at 0 K with static nuclei. One-shot HSE06 is HSE06's energy and levels on r²SCAN+rVV10's orbitals, without self-consistency. r²SCAN+rVV10's adsorption energies of water, with no vibrations, against 10 heats measured on oxides' powders: 39% off on average (our mark is 25%), and 10 are too large in size; the changes between them are 59% off (mark 50%), and 26 of 33 go the right way. This missed our marks. r²SCAN+rVV10's adsorption energies of water and ammonia, with no vibrations, against 6 from thermal desorption off single faces of TiO2 and MgO: 24% off on average (our mark is 25%), and 5 are too large in size; the changes between them are 40% off (mark 50%), and 6 of 6 go the right way. This met our marks. r²SCAN+rVV10's surface energies with water, against 7 measured on powders: 62% off on average (our mark is 25%), and 0 are too large in size; the changes between them are 92% off (mark 50%), and 13 of 17 go the right way. This missed our marks. A search with twice the effort, from another seed, found a lower form, by over 0.02 J/m², in 3 of 34 films with an ending or moved ions that keep their phase. The largest gain was 0.09 J/m², or 8% of their mean surface energy. The records give the forms so found, but a film with no such start may have missed as much."], "members": [{"member": "1 × (NH3 taken up) on each face", "r²SCAN+rVV10": 265.6, "r²SCAN": 231.9, "PBEsol": 201.5, "LDA": 189.8, "one-shot HSE06": 222.8, "HSE06": 221.7}, {"member": "2 × (NH3 taken up) on each face", "note": "The first empty level of the film lies so near the vacuum's that it may be a state of the vacuum.", "r²SCAN+rVV10": 120.5, "r²SCAN": 118.0, "PBEsol": 85.2, "LDA": 11.0, "one-shot HSE06": 139.6, "HSE06": 137.9}], "agreement": {"margin": 3.0, "all methods": {"on_each_member's_sign": {"agree": 2, "disagree": 0}, "on_each_pair's_order": {"agree": 1, "disagree": 0}}, "r²SCAN against r²SCAN+rVV10": {"on_each_member's_sign": {"agree": 2, "disagree": 0}, "on_each_pair's_order": {"agree": 1, "disagree": 0}, "mean_difference": -18.1, "mean_absolute_difference_as_percent_of_the_mean_size": 9.4, "mean_absolute_difference_in_changes_between_members_as_percent_of_their_mean_size": 21.5}, "PBEsol against r²SCAN+rVV10": {"on_each_member's_sign": {"agree": 2, "disagree": 0}, "on_each_pair's_order": {"agree": 1, "disagree": 0}, "mean_difference": -49.7, "mean_absolute_difference_as_percent_of_the_mean_size": 25.7, "mean_absolute_difference_in_changes_between_members_as_percent_of_their_mean_size": 19.8}, "LDA against r²SCAN+rVV10": {"on_each_member's_sign": {"agree": 2, "disagree": 0}, "on_each_pair's_order": {"agree": 1, "disagree": 0}, "mean_difference": -92.7, "mean_absolute_difference_as_percent_of_the_mean_size": 48.0, "mean_absolute_difference_in_changes_between_members_as_percent_of_their_mean_size": 23.2}, "one-shot HSE06 against r²SCAN+rVV10": {"on_each_member's_sign": {"agree": 2, "disagree": 0}, "on_each_pair's_order": {"agree": 1, "disagree": 0}, "mean_difference": -11.9, "mean_absolute_difference_as_percent_of_the_mean_size": 16.0, "mean_absolute_difference_in_changes_between_members_as_percent_of_their_mean_size": 42.7}, "HSE06 against r²SCAN+rVV10": {"on_each_member's_sign": {"agree": 2, "disagree": 0}, "on_each_pair's_order": {"agree": 1, "disagree": 0}, "mean_difference": -13.3, "mean_absolute_difference_as_percent_of_the_mean_size": 15.9, "mean_absolute_difference_in_changes_between_members_as_percent_of_their_mean_size": 42.2}}}, {"quantity": "the energy of the change from the bare film, against free NH3 at 0 K, in eV for each (NH3 taken up)", "methods_and_checks": ["Single points, in VASP unless another code is named, on r²SCAN+rVV10 structures that the learned potential PET-MAD searched, at 0 K with static nuclei. One-shot HSE06 is HSE06's energy and levels on r²SCAN+rVV10's orbitals, without self-consistency. r²SCAN+rVV10's adsorption energies of water, with no vibrations, against 10 heats measured on oxides' powders: 39% off on average (our mark is 25%), and 10 are too large in size; the changes between them are 59% off (mark 50%), and 26 of 33 go the right way. This missed our marks. r²SCAN+rVV10's adsorption energies of water and ammonia, with no vibrations, against 6 from thermal desorption off single faces of TiO2 and MgO: 24% off on average (our mark is 25%), and 5 are too large in size; the changes between them are 40% off (mark 50%), and 6 of 6 go the right way. This met our marks. r²SCAN+rVV10's surface energies with water, against 7 measured on powders: 62% off on average (our mark is 25%), and 0 are too large in size; the changes between them are 92% off (mark 50%), and 13 of 17 go the right way. This missed our marks. A search with twice the effort, from another seed, found a lower form, by over 0.02 J/m², in 3 of 34 films with an ending or moved ions that keep their phase. The largest gain was 0.09 J/m², or 8% of their mean surface energy. The records give the forms so found, but a film with no such start may have missed as much."], "members": [{"member": "1 × (NH3 taken up) on each face", "r²SCAN+rVV10": -1.604, "r²SCAN": -1.383, "PBEsol": -1.48, "LDA": -2.027, "one-shot HSE06": -1.226, "HSE06": -1.229}, {"member": "2 × (NH3 taken up) on each face", "note": "The first empty level of the film lies so near the vacuum's that it may be a state of the vacuum.", "r²SCAN+rVV10": -1.237, "r²SCAN": -1.033, "PBEsol": -1.089, "LDA": -1.55, "one-shot HSE06": -0.863, "HSE06": -0.866}], "agreement": {"margin": 0.03, "all methods": {"on_each_member's_sign": {"agree": 2, "disagree": 0}, "on_each_pair's_order": {"agree": 1, "disagree": 0}}, "r²SCAN against r²SCAN+rVV10": {"on_each_member's_sign": {"agree": 2, "disagree": 0}, "on_each_pair's_order": {"agree": 1, "disagree": 0}, "mean_difference": 0.213, "mean_absolute_difference_as_percent_of_the_mean_size": 15.0, "mean_absolute_difference_in_changes_between_members_as_percent_of_their_mean_size": 4.6}, "PBEsol against r²SCAN+rVV10": {"on_each_member's_sign": {"agree": 2, "disagree": 0}, "on_each_pair's_order": {"agree": 1, "disagree": 0}, "mean_difference": 0.136, "mean_absolute_difference_as_percent_of_the_mean_size": 9.6, "mean_absolute_difference_in_changes_between_members_as_percent_of_their_mean_size": 6.5}, "LDA against r²SCAN+rVV10": {"on_each_member's_sign": {"agree": 2, "disagree": 0}, "on_each_pair's_order": {"agree": 1, "disagree": 0}, "mean_difference": -0.368, "mean_absolute_difference_as_percent_of_the_mean_size": 25.9, "mean_absolute_difference_in_changes_between_members_as_percent_of_their_mean_size": 30.0}, "one-shot HSE06 against r²SCAN+rVV10": {"on_each_member's_sign": {"agree": 2, "disagree": 0}, "on_each_pair's_order": {"agree": 1, "disagree": 0}, "mean_difference": 0.376, "mean_absolute_difference_as_percent_of_the_mean_size": 26.5, "mean_absolute_difference_in_changes_between_members_as_percent_of_their_mean_size": 1.1}, "HSE06 against r²SCAN+rVV10": {"on_each_member's_sign": {"agree": 2, "disagree": 0}, "on_each_pair's_order": {"agree": 1, "disagree": 0}, "mean_difference": 0.373, "mean_absolute_difference_as_percent_of_the_mean_size": 26.3, "mean_absolute_difference_in_changes_between_members_as_percent_of_their_mean_size": 1.1}}}, {"quantity": "the mean surface energy of its two faces, against free HF and H2O at 0 K, in J/m²", "methods_and_checks": ["Single points, in VASP unless another code is named, on r²SCAN+rVV10 structures that the learned potential PET-MAD searched, at 0 K with static nuclei. One-shot HSE06 is HSE06's energy and levels on r²SCAN+rVV10's orbitals, without self-consistency. It hasn't been checked against measurements. A search with twice the effort, from another seed, found a lower form, by over 0.02 J/m², in 3 of 34 films with an ending or moved ions that keep their phase. The largest gain was 0.09 J/m², or 8% of their mean surface energy. The records give the forms so found, but a film with no such start may have missed as much."], "members": [{"member": "1 × (O replaced by 2 F) on each face", "r²SCAN+rVV10": 0.125, "r²SCAN": -0.063, "PBEsol": 0.015, "LDA": 0.06, "one-shot HSE06": -0.06, "HSE06": -0.063}, {"member": "2 × (O replaced by 2 F) on each face", "r²SCAN+rVV10": -0.957, "r²SCAN": -1.098, "PBEsol": -0.908, "LDA": -1.031, "one-shot HSE06": -0.97, "HSE06": -0.974}], "agreement": {"margin": 0.02, "all methods": {"on_each_member's_sign": {"agree": 1, "disagree": 1}, "on_each_pair's_order": {"agree": 1, "disagree": 0}}, "r²SCAN against r²SCAN+rVV10": {"on_each_member's_sign": {"agree": 1, "disagree": 1}, "on_each_pair's_order": {"agree": 1, "disagree": 0}, "mean_difference": -0.165, "mean_absolute_difference_as_percent_of_the_mean_size": 30.4, "mean_absolute_difference_in_changes_between_members_as_percent_of_their_mean_size": 4.3}, "PBEsol against r²SCAN+rVV10": {"on_each_member's_sign": {"agree": 1, "disagree": 0, "too_close_to_tell": 1}, "on_each_pair's_order": {"agree": 1, "disagree": 0}, "mean_difference": -0.0305, "mean_absolute_difference_as_percent_of_the_mean_size": 14.7, "mean_absolute_difference_in_changes_between_members_as_percent_of_their_mean_size": 14.7}, "LDA against r²SCAN+rVV10": {"on_each_member's_sign": {"agree": 2, "disagree": 0}, "on_each_pair's_order": {"agree": 1, "disagree": 0}, "mean_difference": -0.0695, "mean_absolute_difference_as_percent_of_the_mean_size": 12.8, "mean_absolute_difference_in_changes_between_members_as_percent_of_their_mean_size": 0.8}, "one-shot HSE06 against r²SCAN+rVV10": {"on_each_member's_sign": {"agree": 1, "disagree": 1}, "on_each_pair's_order": {"agree": 1, "disagree": 0}, "mean_difference": -0.099, "mean_absolute_difference_as_percent_of_the_mean_size": 18.3, "mean_absolute_difference_in_changes_between_members_as_percent_of_their_mean_size": 15.9}, "HSE06 against r²SCAN+rVV10": {"on_each_member's_sign": {"agree": 1, "disagree": 1}, "on_each_pair's_order": {"agree": 1, "disagree": 0}, "mean_difference": -0.103, "mean_absolute_difference_as_percent_of_the_mean_size": 18.9, "mean_absolute_difference_in_changes_between_members_as_percent_of_their_mean_size": 15.8}}}, {"quantity": "the film's energy over the compound's usual crystal, against free HF and H2O at 0 K, in meV per cation", "methods_and_checks": ["Single points, in VASP unless another code is named, on r²SCAN+rVV10 structures that the learned potential PET-MAD searched, at 0 K with static nuclei. One-shot HSE06 is HSE06's energy and levels on r²SCAN+rVV10's orbitals, without self-consistency. It hasn't been checked against measurements. A search with twice the effort, from another seed, found a lower form, by over 0.02 J/m², in 3 of 34 films with an ending or moved ions that keep their phase. The largest gain was 0.09 J/m², or 8% of their mean surface energy. The records give the forms so found, but a film with no such start may have missed as much."], "members": [{"member": "1 × (O replaced by 2 F) on each face", "r²SCAN+rVV10": 34.9, "r²SCAN": -17.1, "PBEsol": 4.4, "LDA": 16.8, "one-shot HSE06": -16.6, "HSE06": -17.2}, {"member": "2 × (O replaced by 2 F) on each face", "r²SCAN+rVV10": -264.4, "r²SCAN": -303.5, "PBEsol": -251.1, "LDA": -285.1, "one-shot HSE06": -268.3, "HSE06": -269.6}], "agreement": {"margin": 3.0, "all methods": {"on_each_member's_sign": {"agree": 1, "disagree": 1}, "on_each_pair's_order": {"agree": 1, "disagree": 0}}, "r²SCAN against r²SCAN+rVV10": {"on_each_member's_sign": {"agree": 1, "disagree": 1}, "on_each_pair's_order": {"agree": 1, "disagree": 0}, "mean_difference": -45.6, "mean_absolute_difference_as_percent_of_the_mean_size": 30.4, "mean_absolute_difference_in_changes_between_members_as_percent_of_their_mean_size": 4.3}, "PBEsol against r²SCAN+rVV10": {"on_each_member's_sign": {"agree": 2, "disagree": 0}, "on_each_pair's_order": {"agree": 1, "disagree": 0}, "mean_difference": -8.6, "mean_absolute_difference_as_percent_of_the_mean_size": 14.6, "mean_absolute_difference_in_changes_between_members_as_percent_of_their_mean_size": 14.6}, "LDA against r²SCAN+rVV10": {"on_each_member's_sign": {"agree": 2, "disagree": 0}, "on_each_pair's_order": {"agree": 1, "disagree": 0}, "mean_difference": -19.4, "mean_absolute_difference_as_percent_of_the_mean_size": 13.0, "mean_absolute_difference_in_changes_between_members_as_percent_of_their_mean_size": 0.9}, "one-shot HSE06 against r²SCAN+rVV10": {"on_each_member's_sign": {"agree": 1, "disagree": 1}, "on_each_pair's_order": {"agree": 1, "disagree": 0}, "mean_difference": -27.7, "mean_absolute_difference_as_percent_of_the_mean_size": 18.5, "mean_absolute_difference_in_changes_between_members_as_percent_of_their_mean_size": 15.9}, "HSE06 against r²SCAN+rVV10": {"on_each_member's_sign": {"agree": 1, "disagree": 1}, "on_each_pair's_order": {"agree": 1, "disagree": 0}, "mean_difference": -28.7, "mean_absolute_difference_as_percent_of_the_mean_size": 19.1, "mean_absolute_difference_in_changes_between_members_as_percent_of_their_mean_size": 15.7}}}, {"quantity": "the energy of the change from the bare film, against free HF and H2O at 0 K, in eV for each (O replaced by 2 F)", "methods_and_checks": ["Single points, in VASP unless another code is named, on r²SCAN+rVV10 structures that the learned potential PET-MAD searched, at 0 K with static nuclei. One-shot HSE06 is HSE06's energy and levels on r²SCAN+rVV10's orbitals, without self-consistency. It hasn't been checked against measurements. A search with twice the effort, from another seed, found a lower form, by over 0.02 J/m², in 3 of 34 films with an ending or moved ions that keep their phase. The largest gain was 0.09 J/m², or 8% of their mean surface energy. The records give the forms so found, but a film with no such start may have missed as much."], "members": [{"member": "1 × (O replaced by 2 F) on each face", "r²SCAN+rVV10": -2.988, "r²SCAN": -2.877, "PBEsol": -2.663, "LDA": -3.065, "one-shot HSE06": -2.662, "HSE06": -2.662}, {"member": "2 × (O replaced by 2 F) on each face", "r²SCAN+rVV10": -2.392, "r²SCAN": -2.298, "PBEsol": -2.098, "LDA": -2.438, "one-shot HSE06": -2.086, "HSE06": -2.088}], "agreement": {"margin": 0.03, "all methods": {"on_each_member's_sign": {"agree": 2, "disagree": 0}, "on_each_pair's_order": {"agree": 1, "disagree": 0}}, "r²SCAN against r²SCAN+rVV10": {"on_each_member's_sign": {"agree": 2, "disagree": 0}, "on_each_pair's_order": {"agree": 1, "disagree": 0}, "mean_difference": 0.103, "mean_absolute_difference_as_percent_of_the_mean_size": 3.8, "mean_absolute_difference_in_changes_between_members_as_percent_of_their_mean_size": 2.9}, "PBEsol against r²SCAN+rVV10": {"on_each_member's_sign": {"agree": 2, "disagree": 0}, "on_each_pair's_order": {"agree": 1, "disagree": 0}, "mean_difference": 0.31, "mean_absolute_difference_as_percent_of_the_mean_size": 11.5, "mean_absolute_difference_in_changes_between_members_as_percent_of_their_mean_size": 5.2}, "LDA against r²SCAN+rVV10": {"on_each_member's_sign": {"agree": 2, "disagree": 0}, "on_each_pair's_order": {"agree": 1, "disagree": 0}, "mean_difference": -0.0615, "mean_absolute_difference_as_percent_of_the_mean_size": 2.3, "mean_absolute_difference_in_changes_between_members_as_percent_of_their_mean_size": 5.2}, "one-shot HSE06 against r²SCAN+rVV10": {"on_each_member's_sign": {"agree": 2, "disagree": 0}, "on_each_pair's_order": {"agree": 1, "disagree": 0}, "mean_difference": 0.316, "mean_absolute_difference_as_percent_of_the_mean_size": 11.7, "mean_absolute_difference_in_changes_between_members_as_percent_of_their_mean_size": 3.4}, "HSE06 against r²SCAN+rVV10": {"on_each_member's_sign": {"agree": 2, "disagree": 0}, "on_each_pair's_order": {"agree": 1, "disagree": 0}, "mean_difference": 0.315, "mean_absolute_difference_as_percent_of_the_mean_size": 11.7, "mean_absolute_difference_in_changes_between_members_as_percent_of_their_mean_size": 3.7}}}, {"quantity": "the mean surface energy of its two faces, against free NH3 and H2O at 0 K, in J/m²", "methods_and_checks": ["Single points, in VASP unless another code is named, on r²SCAN+rVV10 structures that the learned potential PET-MAD searched, at 0 K with static nuclei. One-shot HSE06 is HSE06's energy and levels on r²SCAN+rVV10's orbitals, without self-consistency. It hasn't been checked against measurements. A search with twice the effort, from another seed, found a lower form, by over 0.02 J/m², in 3 of 34 films with an ending or moved ions that keep their phase. The largest gain was 0.09 J/m², or 8% of their mean surface energy. The records give the forms so found, but a film with no such start may have missed as much."], "members": [{"member": "1 × (O replaced by NH) on each face", "r²SCAN+rVV10": 2.575, "r²SCAN": 2.342, "PBEsol": 2.244, "LDA": 2.518, "one-shot HSE06": 2.175, "HSE06": 2.174}, {"member": "2 × (O replaced by NH) on each face", "r²SCAN+rVV10": 3.166, "r²SCAN": 2.955, "PBEsol": 2.725, "LDA": 2.992, "one-shot HSE06": 2.694, "HSE06": 2.691}, {"member": "1 × (3 O replaced by 2 N) on each face", "r²SCAN+rVV10": 5.238, "r²SCAN": 4.941, "PBEsol": 4.57, "LDA": 5.095, "one-shot HSE06": 4.541, "HSE06": 4.539}], "agreement": {"margin": 0.02, "all methods": {"on_each_member's_sign": {"agree": 3, "disagree": 0}, "on_each_pair's_order": {"agree": 3, "disagree": 0}}, "r²SCAN against r²SCAN+rVV10": {"on_each_member's_sign": {"agree": 3, "disagree": 0}, "on_each_pair's_order": {"agree": 3, "disagree": 0}, "mean_difference": -0.247, "mean_absolute_difference_as_percent_of_the_mean_size": 6.7, "mean_absolute_difference_in_changes_between_members_as_percent_of_their_mean_size": 3.2}, "PBEsol against r²SCAN+rVV10": {"on_each_member's_sign": {"agree": 3, "disagree": 0}, "on_each_pair's_order": {"agree": 3, "disagree": 0}, "mean_difference": -0.48, "mean_absolute_difference_as_percent_of_the_mean_size": 13.1, "mean_absolute_difference_in_changes_between_members_as_percent_of_their_mean_size": 12.7}, "LDA against r²SCAN+rVV10": {"on_each_member's_sign": {"agree": 3, "disagree": 0}, "on_each_pair's_order": {"agree": 3, "disagree": 0}, "mean_difference": -0.125, "mean_absolute_difference_as_percent_of_the_mean_size": 3.4, "mean_absolute_difference_in_changes_between_members_as_percent_of_their_mean_size": 4.4}, "one-shot HSE06 against r²SCAN+rVV10": {"on_each_member's_sign": {"agree": 3, "disagree": 0}, "on_each_pair's_order": {"agree": 3, "disagree": 0}, "mean_difference": -0.523, "mean_absolute_difference_as_percent_of_the_mean_size": 14.3, "mean_absolute_difference_in_changes_between_members_as_percent_of_their_mean_size": 11.2}, "HSE06 against r²SCAN+rVV10": {"on_each_member's_sign": {"agree": 3, "disagree": 0}, "on_each_pair's_order": {"agree": 3, "disagree": 0}, "mean_difference": -0.525, "mean_absolute_difference_as_percent_of_the_mean_size": 14.3, "mean_absolute_difference_in_changes_between_members_as_percent_of_their_mean_size": 11.2}}}, {"quantity": "the film's energy over the compound's usual crystal, against free NH3 and H2O at 0 K, in meV per cation", "methods_and_checks": ["Single points, in VASP unless another code is named, on r²SCAN+rVV10 structures that the learned potential PET-MAD searched, at 0 K with static nuclei. One-shot HSE06 is HSE06's energy and levels on r²SCAN+rVV10's orbitals, without self-consistency. It hasn't been checked against measurements. A search with twice the effort, from another seed, found a lower form, by over 0.02 J/m², in 3 of 34 films with an ending or moved ions that keep their phase. The largest gain was 0.09 J/m², or 8% of their mean surface energy. The records give the forms so found, but a film with no such start may have missed as much."], "members": [{"member": "1 × (O replaced by NH) on each face", "r²SCAN+rVV10": 713.1, "r²SCAN": 648.5, "PBEsol": 621.2, "LDA": 697.2, "one-shot HSE06": 602.1, "HSE06": 601.7}, {"member": "2 × (O replaced by NH) on each face", "r²SCAN+rVV10": 876.5, "r²SCAN": 818.0, "PBEsol": 754.4, "LDA": 828.2, "one-shot HSE06": 745.7, "HSE06": 745.0}, {"member": "1 × (3 O replaced by 2 N) on each face", "r²SCAN+rVV10": 1450.0, "r²SCAN": 1367.9, "PBEsol": 1264.8, "LDA": 1410.4, "one-shot HSE06": 1257.0, "HSE06": 1256.4}], "agreement": {"margin": 3.0, "all methods": {"on_each_member's_sign": {"agree": 3, "disagree": 0}, "on_each_pair's_order": {"agree": 3, "disagree": 0}}, "r²SCAN against r²SCAN+rVV10": {"on_each_member's_sign": {"agree": 3, "disagree": 0}, "on_each_pair's_order": {"agree": 3, "disagree": 0}, "mean_difference": -68.4, "mean_absolute_difference_as_percent_of_the_mean_size": 6.8, "mean_absolute_difference_in_changes_between_members_as_percent_of_their_mean_size": 3.2}, "PBEsol against r²SCAN+rVV10": {"on_each_member's_sign": {"agree": 3, "disagree": 0}, "on_each_pair's_order": {"agree": 3, "disagree": 0}, "mean_difference": -133.0, "mean_absolute_difference_as_percent_of_the_mean_size": 13.1, "mean_absolute_difference_in_changes_between_members_as_percent_of_their_mean_size": 12.7}, "LDA against r²SCAN+rVV10": {"on_each_member's_sign": {"agree": 3, "disagree": 0}, "on_each_pair's_order": {"agree": 3, "disagree": 0}, "mean_difference": -34.6, "mean_absolute_difference_as_percent_of_the_mean_size": 3.4, "mean_absolute_difference_in_changes_between_members_as_percent_of_their_mean_size": 4.4}, "one-shot HSE06 against r²SCAN+rVV10": {"on_each_member's_sign": {"agree": 3, "disagree": 0}, "on_each_pair's_order": {"agree": 3, "disagree": 0}, "mean_difference": -145.0, "mean_absolute_difference_as_percent_of_the_mean_size": 14.3, "mean_absolute_difference_in_changes_between_members_as_percent_of_their_mean_size": 11.1}, "HSE06 against r²SCAN+rVV10": {"on_each_member's_sign": {"agree": 3, "disagree": 0}, "on_each_pair's_order": {"agree": 3, "disagree": 0}, "mean_difference": -145.0, "mean_absolute_difference_as_percent_of_the_mean_size": 14.4, "mean_absolute_difference_in_changes_between_members_as_percent_of_their_mean_size": 11.2}}}, {"quantity": "the energy of the change from the bare film, against free NH3 and H2O at 0 K, in eV for each (O replaced by NH)", "methods_and_checks": ["Single points, in VASP unless another code is named, on r²SCAN+rVV10 structures that the learned potential PET-MAD searched, at 0 K with static nuclei. One-shot HSE06 is HSE06's energy and levels on r²SCAN+rVV10's orbitals, without self-consistency. It hasn't been checked against measurements. A search with twice the effort, from another seed, found a lower form, by over 0.02 J/m², in 3 of 34 films with an ending or moved ions that keep their phase. The largest gain was 0.09 J/m², or 8% of their mean surface energy. The records give the forms so found, but a film with no such start may have missed as much."], "members": [{"member": "1 × (O replaced by NH) on each face", "r²SCAN+rVV10": 1.081, "r²SCAN": 1.117, "PBEsol": 1.037, "LDA": 1.017, "one-shot HSE06": 1.05, "HSE06": 1.051}, {"member": "2 × (O replaced by NH) on each face", "r²SCAN+rVV10": 1.031, "r²SCAN": 1.067, "PBEsol": 0.918, "LDA": 0.902, "one-shot HSE06": 0.956, "HSE06": 0.955}], "agreement": {"margin": 0.03, "all methods": {"on_each_member's_sign": {"agree": 2, "disagree": 0}, "on_each_pair's_order": {"agree": 1, "disagree": 0}}, "r²SCAN against r²SCAN+rVV10": {"on_each_member's_sign": {"agree": 2, "disagree": 0}, "on_each_pair's_order": {"agree": 1, "disagree": 0}, "mean_difference": 0.036, "mean_absolute_difference_as_percent_of_the_mean_size": 3.4, "mean_absolute_difference_in_changes_between_members_as_percent_of_their_mean_size": 0.0}, "PBEsol against r²SCAN+rVV10": {"on_each_member's_sign": {"agree": 2, "disagree": 0}, "on_each_pair's_order": {"agree": 1, "disagree": 0}, "mean_difference": -0.0785, "mean_absolute_difference_as_percent_of_the_mean_size": 7.4, "mean_absolute_difference_in_changes_between_members_as_percent_of_their_mean_size": 138.0}, "LDA against r²SCAN+rVV10": {"on_each_member's_sign": {"agree": 2, "disagree": 0}, "on_each_pair's_order": {"agree": 1, "disagree": 0}, "mean_difference": -0.0965, "mean_absolute_difference_as_percent_of_the_mean_size": 9.1, "mean_absolute_difference_in_changes_between_members_as_percent_of_their_mean_size": 130.0}, "one-shot HSE06 against r²SCAN+rVV10": {"on_each_member's_sign": {"agree": 2, "disagree": 0}, "on_each_pair's_order": {"agree": 1, "disagree": 0}, "mean_difference": -0.053, "mean_absolute_difference_as_percent_of_the_mean_size": 5.0, "mean_absolute_difference_in_changes_between_members_as_percent_of_their_mean_size": 88.0}, "HSE06 against r²SCAN+rVV10": {"on_each_member's_sign": {"agree": 2, "disagree": 0}, "on_each_pair's_order": {"agree": 1, "disagree": 0}, "mean_difference": -0.053, "mean_absolute_difference_as_percent_of_the_mean_size": 5.0, "mean_absolute_difference_in_changes_between_members_as_percent_of_their_mean_size": 92.0}}}, {"quantity": "the mean surface energy of its two faces, against free O2 at 0 K, in J/m²", "methods_and_checks": ["Single points, in VASP unless another code is named, on r²SCAN+rVV10 structures that the learned potential PET-MAD searched, at 0 K with static nuclei. One-shot HSE06 is HSE06's energy and levels on r²SCAN+rVV10's orbitals, without self-consistency. It hasn't been checked against measurements. A search with twice the effort, from another seed, found a lower form, by over 0.02 J/m², in 3 of 34 films with an ending or moved ions that keep their phase. The largest gain was 0.09 J/m², or 8% of their mean surface energy. The records give the forms so found, but a film with no such start may have missed as much."], "members": [{"member": "1 × (O added as a peroxide) on each face", "r²SCAN+rVV10": 1.912, "r²SCAN": 1.728, "PBEsol": 1.586, "LDA": 1.674, "one-shot HSE06": 1.696, "HSE06": 1.688}, {"member": "2 × (O added as a peroxide) on each face", "r²SCAN+rVV10": 2.195, "r²SCAN": 2.064, "PBEsol": 1.815, "LDA": 1.75, "one-shot HSE06": 2.082, "HSE06": 2.068}], "agreement": {"margin": 0.02, "all methods": {"on_each_member's_sign": {"agree": 2, "disagree": 0}, "on_each_pair's_order": {"agree": 1, "disagree": 0}}, "r²SCAN against r²SCAN+rVV10": {"on_each_member's_sign": {"agree": 2, "disagree": 0}, "on_each_pair's_order": {"agree": 1, "disagree": 0}, "mean_difference": -0.157, "mean_absolute_difference_as_percent_of_the_mean_size": 7.7, "mean_absolute_difference_in_changes_between_members_as_percent_of_their_mean_size": 18.7}, "PBEsol against r²SCAN+rVV10": {"on_each_member's_sign": {"agree": 2, "disagree": 0}, "on_each_pair's_order": {"agree": 1, "disagree": 0}, "mean_difference": -0.353, "mean_absolute_difference_as_percent_of_the_mean_size": 17.2, "mean_absolute_difference_in_changes_between_members_as_percent_of_their_mean_size": 19.1}, "LDA against r²SCAN+rVV10": {"on_each_member's_sign": {"agree": 2, "disagree": 0}, "on_each_pair's_order": {"agree": 1, "disagree": 0}, "mean_difference": -0.341, "mean_absolute_difference_as_percent_of_the_mean_size": 16.6, "mean_absolute_difference_in_changes_between_members_as_percent_of_their_mean_size": 73.1}, "one-shot HSE06 against r²SCAN+rVV10": {"on_each_member's_sign": {"agree": 2, "disagree": 0}, "on_each_pair's_order": {"agree": 1, "disagree": 0}, "mean_difference": -0.164, "mean_absolute_difference_as_percent_of_the_mean_size": 8.0, "mean_absolute_difference_in_changes_between_members_as_percent_of_their_mean_size": 36.4}, "HSE06 against r²SCAN+rVV10": {"on_each_member's_sign": {"agree": 2, "disagree": 0}, "on_each_pair's_order": {"agree": 1, "disagree": 0}, "mean_difference": -0.175, "mean_absolute_difference_as_percent_of_the_mean_size": 8.5, "mean_absolute_difference_in_changes_between_members_as_percent_of_their_mean_size": 34.3}}}, {"quantity": "the film's energy over the compound's usual crystal, against free O2 at 0 K, in meV per cation", "methods_and_checks": ["Single points, in VASP unless another code is named, on r²SCAN+rVV10 structures that the learned potential PET-MAD searched, at 0 K with static nuclei. One-shot HSE06 is HSE06's energy and levels on r²SCAN+rVV10's orbitals, without self-consistency. It hasn't been checked against measurements. A search with twice the effort, from another seed, found a lower form, by over 0.02 J/m², in 3 of 34 films with an ending or moved ions that keep their phase. The largest gain was 0.09 J/m², or 8% of their mean surface energy. The records give the forms so found, but a film with no such start may have missed as much."], "members": [{"member": "1 × (O added as a peroxide) on each face", "r²SCAN+rVV10": 529.5, "r²SCAN": 478.7, "PBEsol": 438.9, "LDA": 463.6, "one-shot HSE06": 469.4, "HSE06": 467.3}, {"member": "2 × (O added as a peroxide) on each face", "r²SCAN+rVV10": 607.9, "r²SCAN": 571.6, "PBEsol": 502.3, "LDA": 484.6, "one-shot HSE06": 576.4, "HSE06": 572.5}], "agreement": {"margin": 3.0, "all methods": {"on_each_member's_sign": {"agree": 2, "disagree": 0}, "on_each_pair's_order": {"agree": 1, "disagree": 0}}, "r²SCAN against r²SCAN+rVV10": {"on_each_member's_sign": {"agree": 2, "disagree": 0}, "on_each_pair's_order": {"agree": 1, "disagree": 0}, "mean_difference": -43.5, "mean_absolute_difference_as_percent_of_the_mean_size": 7.7, "mean_absolute_difference_in_changes_between_members_as_percent_of_their_mean_size": 18.5}, "PBEsol against r²SCAN+rVV10": {"on_each_member's_sign": {"agree": 2, "disagree": 0}, "on_each_pair's_order": {"agree": 1, "disagree": 0}, "mean_difference": -98.1, "mean_absolute_difference_as_percent_of_the_mean_size": 17.2, "mean_absolute_difference_in_changes_between_members_as_percent_of_their_mean_size": 19.1}, "LDA against r²SCAN+rVV10": {"on_each_member's_sign": {"agree": 2, "disagree": 0}, "on_each_pair's_order": {"agree": 1, "disagree": 0}, "mean_difference": -94.6, "mean_absolute_difference_as_percent_of_the_mean_size": 16.6, "mean_absolute_difference_in_changes_between_members_as_percent_of_their_mean_size": 73.2}, "one-shot HSE06 against r²SCAN+rVV10": {"on_each_member's_sign": {"agree": 2, "disagree": 0}, "on_each_pair's_order": {"agree": 1, "disagree": 0}, "mean_difference": -45.8, "mean_absolute_difference_as_percent_of_the_mean_size": 8.1, "mean_absolute_difference_in_changes_between_members_as_percent_of_their_mean_size": 36.5}, "HSE06 against r²SCAN+rVV10": {"on_each_member's_sign": {"agree": 2, "disagree": 0}, "on_each_pair's_order": {"agree": 1, "disagree": 0}, "mean_difference": -48.8, "mean_absolute_difference_as_percent_of_the_mean_size": 8.6, "mean_absolute_difference_in_changes_between_members_as_percent_of_their_mean_size": 34.2}}}, {"quantity": "the energy of the change from the bare film, against free O2 at 0 K, in eV for each (O added as a peroxide)", "methods_and_checks": ["Single points, in VASP unless another code is named, on r²SCAN+rVV10 structures that the learned potential PET-MAD searched, at 0 K with static nuclei. One-shot HSE06 is HSE06's energy and levels on r²SCAN+rVV10's orbitals, without self-consistency. It hasn't been checked against measurements. A search with twice the effort, from another seed, found a lower form, by over 0.02 J/m², in 3 of 34 films with an ending or moved ions that keep their phase. The largest gain was 0.09 J/m², or 8% of their mean surface energy. The records give the forms so found, but a film with no such start may have missed as much."], "members": [{"member": "1 × (O added as a peroxide) on each face", "r²SCAN+rVV10": -0.021, "r²SCAN": 0.098, "PBEsol": -0.056, "LDA": -0.385, "one-shot HSE06": 0.253, "HSE06": 0.245}, {"member": "2 × (O added as a peroxide) on each face", "r²SCAN+rVV10": 0.225, "r²SCAN": 0.328, "PBEsol": 0.162, "LDA": -0.129, "one-shot HSE06": 0.448, "HSE06": 0.438}], "agreement": {"margin": 0.03, "all methods": {"on_each_member's_sign": {"agree": 0, "disagree": 2}, "on_each_pair's_order": {"agree": 1, "disagree": 0}}, "r²SCAN against r²SCAN+rVV10": {"on_each_member's_sign": {"agree": 1, "disagree": 0, "too_close_to_tell": 1}, "on_each_pair's_order": {"agree": 1, "disagree": 0}, "mean_difference": 0.111, "mean_absolute_difference_as_percent_of_the_mean_size": 90.2, "mean_absolute_difference_in_changes_between_members_as_percent_of_their_mean_size": 6.5}, "PBEsol against r²SCAN+rVV10": {"on_each_member's_sign": {"agree": 1, "disagree": 0, "too_close_to_tell": 1}, "on_each_pair's_order": {"agree": 1, "disagree": 0}, "mean_difference": -0.049, "mean_absolute_difference_as_percent_of_the_mean_size": 39.8, "mean_absolute_difference_in_changes_between_members_as_percent_of_their_mean_size": 11.4}, "LDA against r²SCAN+rVV10": {"on_each_member's_sign": {"agree": 0, "disagree": 1, "too_close_to_tell": 1}, "on_each_pair's_order": {"agree": 1, "disagree": 0}, "mean_difference": -0.359, "mean_absolute_difference_as_percent_of_the_mean_size": 291.9, "mean_absolute_difference_in_changes_between_members_as_percent_of_their_mean_size": 4.1}, "one-shot HSE06 against r²SCAN+rVV10": {"on_each_member's_sign": {"agree": 1, "disagree": 0, "too_close_to_tell": 1}, "on_each_pair's_order": {"agree": 1, "disagree": 0}, "mean_difference": 0.248, "mean_absolute_difference_as_percent_of_the_mean_size": 202.0, "mean_absolute_difference_in_changes_between_members_as_percent_of_their_mean_size": 20.7}, "HSE06 against r²SCAN+rVV10": {"on_each_member's_sign": {"agree": 1, "disagree": 0, "too_close_to_tell": 1}, "on_each_pair's_order": {"agree": 1, "disagree": 0}, "mean_difference": 0.239, "mean_absolute_difference_as_percent_of_the_mean_size": 194.7, "mean_absolute_difference_in_changes_between_members_as_percent_of_their_mean_size": 21.5}}}]}